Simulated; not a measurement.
{"formula": "Hf2WNi", "space_group": "P4/mmm", "property": "optical response and colour of a metal", "method": {"name": "r²SCAN", "program": "dft", "known_error": "In our tests on 21 metals, its reflectance near 633 nm missed the measured one by 4 percentage points in the median, but by 19 to 28 in copper, TiN and AuAl₂, and in an earlier test by 38 in VN."}, "notes": ["The spectrum is that of independent particles, without local fields or spin–orbit coupling. The free electrons' damping isn't calculated, but taken as 0.1 eV. The transitions between bands are smeared by 0.1 eV, and their lifetimes, which would smooth peaks and dips, are left out.", "A reflectance is a flat surface's at normal incidence, and the colour is that of its mirror reflection in daylight. They and ε are means over polarisations. The film is free-standing and has that mean ε, and the sunlight is AM1.5G. The sphere is far smaller than the wavelength, and a value for a range is a mean over photon energy.", "The lowest plasmon is taken as the first energy at which ε₁ rises through zero with an ε₂ under 2, or under 5 if that zero is sharp. The strongest peak of energy loss can lie far higher. Over 8 eV ε₁ often grazes zero, so the plasmon can be many eV wide, and another zero could have counted. Its energy hasn't been tested against measurement."], "values": {"unscreened_plasma_energy_of_free_electrons_eV": 5.1, "least_unscreened_plasma_energy_over_polarisations_eV": 4.38, "polarisation_of_plasmon_and_onset": "across c", "lowest_plasmon_eV": 12.67, "interband_onset_eV": null, "reflectance_percent": {"450 nm": 46, "550 nm": 55, "633 nm": 57, "650 nm": 57}, "permittivity_at_633_nm": {"ε1": -3.0, "ε2": 21}, "interband_ε2": {"0.5 eV": 63, "0.75 eV": 52, "1 eV": 35, "1.25 eV": 27, "1.5 eV": 25, "2 eV": 20, "3 eV": 15, "5 eV": 14}, "plasmonic_quality_−ε1/ε2_at_633_nm": 0.14, "colour_CIELAB": {"L*": 79, "a*": -2, "b*": 8, "C*": 8}, "sunlight_absorbed_by_an_opaque_piece_percent": 40, "daylight_through_a_10_nm_film_percent": 25, "width_of_hyperbolic_range_eV": 0.0, "absorption_of_a_small_sphere_in_water_um2_per_um3": {"400 to 700 nm": 15, "700 to 1350 nm": 5.2}, "mean_interband_ε2_from_800_to_2500_nm": 39}, "structure": {"cell": {"a": 3.267, "c": 6.421}, "sites": [["Hf", "2g", 0, 0, 0.2545], ["W", "1c", 0.5, 0.5, 0], ["Ni", "1d", 0.5, 0.5, 0.5]], "relaxed_in": "r²SCAN", "starting_structure": "a calculated one from the Alexandria database"}, "ground_state": {"method": "r²SCAN", "program": "dft", "energy_above_hull_meV_per_atom": 170, "magnetic_order": "none"}, "notes_on_the_results": {"notes": ["The free electrons' plasma energy is 5.10 eV (5.4 across c and 4.4 along c). The plasmon is given for light polarised across c, where the crystal conducts best. That polarisation's ε₁ first rises through zero at 2.82 eV, but with an ε₂ of 12 that is too damped to count as a plasmon. The lowest zero that is sharp, or has little loss, is the plasmon at 12.67 eV.", "For light polarised across c, the ε₂ of the transitions between bands is already over 1 at 0.3 eV, the lowest energy that is looked at, so no onset is given. A clear window, in which it stays under 1 just above the plasmon, is looked for only where the plasmon lies under 5 eV.", "At 633 nm, by axis, ε is −6.9 + 23i across c and 4.8 + 17i along c. Depending on the polarisation, it reflects 62% across c and 48% along c, a contrast of 14 points.", "The absorption of a small sphere of it in water has no strong, clear peak between 0.5 and 5 eV, but rises to 37 μm² per μm³ by 5 eV. The sphere's plasmon needs ε₁ near −3.5 and a small ε₂.", "From 1.56 eV to 2.82 eV, ε₁ is negative for one polarisation and positive for another, and that is the widest of several such stretches. But to count as hyperbolic it has to be larger in size than ε₂ in both, and no such range is 0.05 eV wide. Within that stretch it comes nearest at 2.28 eV, where ε is −5.7 + 17i across c and 6.3 + 19i along c."]}, "run_times": {"this_property": ["r²SCAN single point with independent-particle optics (4 atoms, 968 k-points, 484-point k-mesh for the optics, 85 bands, k·p interpolation between the k-points): 53 s on 4 vCPUs (Intel Xeon)."]}}